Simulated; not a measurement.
{"formula": "Y2Cu3Ga6", "space_group": "P-62m", "property": "electric field gradients and quadrupole couplings", "method": {"name": "r²SCAN", "program": "dft", "known_error": "In our tests on 74 crystals, 83 quadrupole couplings of various elements lay typically 10% from the measured ones, and within 25% four times in five, though small ones can be far off."}, "notes": ["The gradients are for atoms at rest. Vzz is the tensor's principal value of largest size. A coupling is the size of eQVzz/h, for the isotope's tabulated quadrupole moment Q (Stone, IAEA, INDC(NDS)-0833, 2021). A site's number counts its element's sites in the structure's order."], "caution": "Some of these results are doubtful; see the notes after them.", "values": {"sites": {"Y": {"Vzz_1e21_V_per_m2": -1.56, "asymmetry": 0.0}, "Cu": {"Vzz_1e21_V_per_m2": -1.01, "asymmetry": 0.18, "Vzz_axis": "at right angles to c (towards a neighbouring Ga)", "isotope": "63Cu", "quadrupole_coupling_size_MHz": 5.38, "highest_NQR_line_MHz": 2.7}, "Ga1": {"Vzz_1e21_V_per_m2": 5.39, "asymmetry": 0.76, "isotope": "69Ga", "quadrupole_coupling_size_MHz": 22.3, "highest_NQR_line_MHz": 12.2}, "Ga2": {"Vzz_1e21_V_per_m2": 8.14, "asymmetry": 0.3, "isotope": "69Ga", "quadrupole_coupling_size_MHz": 33.7, "highest_NQR_line_MHz": 17.1}}}, "structure": {"cell": {"a": 7.434, "c": 4.033}, "sites": [["Y", "2c", "1/3", "2/3", 0], ["Cu", "3g", 0.3649, 0, 0.5], ["Ga", "3f", 0.1967, 0, 0], ["Ga", "3g", 0.6872, 0, 0.5]], "relaxed_in": "r²SCAN", "starting_structure": "a calculated one from the Alexandria database"}, "ground_state": {"method": "r²SCAN", "program": "dft", "energy_above_hull_meV_per_atom": 57, "magnetic_order": "none"}, "notes_on_the_results": {"notes": ["At Cu, a coarser mesh of k-points changes the gradient by 9%.", "By Löwdin's projections, Cu's d orbitals hold 9.68 electrons, and dxy + dx²−y² − (dxz + dyz)/2 − dz² is 0.00, with z along the axis of Vzz. These counts move charge from anions to cations, so they compare only between sites with like neighbours, and to about 0.03 electron. A positive imbalance makes Vzz more positive, but uneven p orbitals, which aren't counted, often outweigh it.", "At Y, Ga1 and Ga2, a coarser mesh of k-points may change the gradient by up to a quarter, or by 0.04 × 10²¹ V/m² where it is small."]}, "run_times": {"this_property": ["r²SCAN single point with electric field gradients (11 atoms, 1,296 k-points): 19 s on 16 vCPUs (AMD EPYC).", "r²SCAN single point with electric field gradients (11 atoms, 588 k-points): 35 s on 4 vCPUs (AMD EPYC).", "r²SCAN single point (11 atoms, 588 k-points): 57 s on 4 vCPUs (AMD EPYC).", "Together these used 11 vCPU-minutes."]}}